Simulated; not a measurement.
{"material": "CaAg on ZnSe(001)", "family": "metallic compounds on III–V and II–VI semiconductors", "design": {"semiconductor": "ZnSe", "face": "(001)", "contact": "CaAg"}, "name": "CaAg on ZnSe(001)", "semiconductor": "ZnSe", "semiconductor_face": "(001)", "contact": "CaAg", "contact_structure": "relaxed from COD 1509163", "contact_space_group": "Cmcm", "spin": "none, so any magnetic order is left out", "terminating_element": null, "segregated_element": null, "method": "Periodic cells of alternating semiconductor and contact, each with two interfaces and its own orientation of the contact, which takes the strain. The learned potential PET-MAD chose each cell's endings and arrangement. Our DFT code then relaxed all but the semiconductor's middle in r²SCAN (PAW, 480 eV). A barrier joins r²SCAN's Fermi level to the bulk's HSE06 band edges through the electrostatic potential in that middle, with spin–orbit coupling in the valence edge. It and the interface energy are means of the cell's two interfaces. The interface energy is against the bulk semiconductor and the strained contact, whose strain energy is the learned potential's, at the chemical potentials given, which are in the middle of any range that is left free, and against the pure element for any added atoms. That with no reservoir has each cell at the potentials that favour it least, of those that the two crystals allow. A relaxation has settled once its forces are under 0.12 eV/Å and the next step promises under 0.03 eV, or once they are under 0.35 eV/Å and two steps have gained under 0.03 eV.", "check_against_measurements": {"summary": "This method failed its comparison with measurements on such contacts. Against 47 published barriers of cleanly laid contacts on III–V crystals, nearly all pure metals and two on an antimony-covered face, it was 0.30 eV off (root mean square), and 0.19 eV too low on average. The difference between two contacts on one crystal was 0.22 eV off, which is worse than the 0.17 eV of predicting none, though the difference between two semiconductors under one metal did beat that. These compounds, the ordered alloys and interface energies are unchecked. So these values are this method's, and aren't known to be a real contact's.", "properties": {}}, "notes": ["every interface is clean and at 0 K; the search lets the outer 3 to 4 Å of each crystal mix, which for a reactive metal can take up most or all of the contact, as that may be only 11 Å thick", "the search is short and can miss the lowest arrangement, and the barriers have no image lowering or band bending", "the k-mesh is shifted to leave out the zone's centre, so states at a band's very edge aren't sampled; a negative barrier means that the Fermi level lies in the band, and its size is rough", "VASP supplied the band edges' small steps from the k-mesh to the true extrema, and the spin–orbit shift", "the comparison with measurements above has no II–VI crystal; in a separate one, electron barriers on ZnS, ZnTe and CdTe were nearly 0.4 eV too low"], "caution": "Some of these results are doubtful; see the notes after them.", "electron_barrier_eV": 0.29, "hole_barrier_eV": 2.0, "hse06_band_gap_eV": 2.29, "interface_energy_J_per_m2": -1.99, "interface_energy_with_no_reservoir_J_per_m2": -1.2, "values_are": "means over the cells", "cells_without_a_result": 0, "barrier_standard_error_eV": 0.19, "barrier_standard_error_is": "from these cells' scatter", "chemical_potentials_against_the_elements_eV": {"Zn": -0.85, "Se": -0.85, "Ca": -0.31, "Ag": -0.31}, "cells": [{"contact_face": "(010)", "contact_strains_percent": [4.8, -5.8], "area_angstrom2": 112.4, "formula": "Ag24Ca36Se66Zn55", "electron_barrier_eV": 0.48, "hole_barrier_eV": 1.81, "interface_energy_J_per_m2": -2.18, "k_mesh": [4, 2, 1], "largest_force_eV_per_angstrom": 0.092, "relaxation_settled": true, "thickest_mixed_layer_angstrom": 3.6, "contact_atoms": 60, "contact_atoms_over_3.6_angstrom_from_the_semiconductors": 26, "structure_from_the_learned_potential": {"lattice_angstrom": [[4.007, 8.015, 0.0], [-12.022, 4.007, 0.0], [-4.595, 1.424, 38.869]], "species": ["Ag", "Ag", "Ag", "Ag", "Ag", "Ag", "Ca", "Ca", "Ca", "Ca", "Se", "Ca", "Ca", "Se", "Se", "Se", "Se", "Ca", "Ca", "Se", "Se", "Se", "Ca", "Ca", "Ca", "Se", "Ca", "Zn", "Zn", "Zn", "Zn", "Zn", "Zn", "Zn", "Se", "Se", "Se", "Se", "Se", "Se", "Se", "Zn", "Zn", "Zn", "Zn", "Zn", "Zn", "Zn", "Se", "Se", "Se", "Se", "Se", "Se", "Se", "Zn", "Zn", "Zn", "Zn", "Zn", "Zn", "Zn", "Se", "Se", "Se", "Se", "Se", "Se", "Se", "Zn", "Zn", "Zn", "Zn", "Zn", "Zn", "Zn", "Se", "Se", "Se", "Se", "Se", "Se", "Se", "Zn", "Zn", "Zn", "Zn", "Zn", "Zn", "Zn", "Se", "Se", "Se", "Se", "Se", "Se", "Se", "Zn", "Zn", "Zn", "Zn", "Zn", "Zn", "Zn", "Se", "Se", "Se", "Se", "Se", "Se", "Se", "Zn", "Zn", "Zn", "Zn", "Zn", "Zn", "Zn", "Se", "Se", "Se", "Se", "Se", "Se", "Se", "Zn", "Zn", "Zn", "Zn", "Ca", "Ca", "Ca", "Ca", "Zn", "Ca", "Se", "Se", "Se", "Se", "Se", "Ca", "Se", "Zn", "Se", "Se", "Ca", "Ca", "Ca", "Ca", "Ca", "Ca", "Ag", "Ag", "Ag", "Ag", "Ag", "Ag", "Ag", "Ag", "Ag", "Ag", "Ag", "Ag", "Ca", "Ca", "Ca", "Ca", "Ca", "Ca", "Ca", "Ca", "Ca", "Ca", "Ca", "Ca", "Ag", "Ag", "Ag", "Ag", "Ag", "Ag"], "cartesian_positions_angstrom": [[-7.676, 7.355, -16.291], [-4.393, 9.49, -16.225], [1.646, 7.252, -16.214], [-2.03, 5.285, -16.163], [-4.798, 3.512, -16.122], [-10.87, 5.604, -16.081], [-4.836, 6.53, -15.211], [-1.988, 2.139, -15.079], [-7.818, 4.427, -15.03], [-7.066, 10.597, -14.99], [-9.322, 8.825, -14.947], [-1.654, 8.652, -14.905], [0.048, 4.976, -13.861], [0.825, 7.967, -13.741], [-10.218, 5.085, -13.402], [-2.601, 6.295, -13.427], [-6.386, 5.762, -12.684], [-8.675, 7.624, -12.389], [-4.134, 3.913, -12.304], [-1.446, 2.75, -12.244], [-6.525, 9.708, -12.255], [-2.505, 9.911, -12.202], [3.168, 7.842, -11.792], [-4.494, 7.798, -11.546], [-8.562, 3.785, -11.375], [1.251, 5.432, -11.402], [-0.733, 7.522, -11.288], [-2.761, 2.251, -10.073], [-3.098, 5.699, -9.896], [-5.199, 2.145, -9.894], [-6.934, 6.055, -9.85], [-7.137, 9.892, -9.756], [-9.322, 6.161, -9.497], [2.558, 5.89, -9.422], [-5.915, 7.98, -8.649], [-10.036, 3.95, -8.652], [1.989, 8.177, -8.651], [-1.952, 8.06, -8.641], [-6.082, 4.065, -8.613], [-2.013, 4.005, -8.463], [1.943, 3.944, -8.143], [-0.043, 0.032, -7.157], [0.006, 8.062, -7.14], [-3.923, 8.005, -7.135], [-8.035, 3.949, -7.111], [-4.023, 4.035, -7.093], [-7.916, 7.991, -6.996], [-0.145, 4.003, -6.908], [-0.013, 1.951, -5.64], [-0.004, 6.082, -5.675], [-7.991, 5.948, -5.672], [-7.992, 10.056, -5.707], [-4.027, 2.023, -5.692], [-4.011, 6.033, -5.693], [-4.011, 9.988, -5.702], [-6.011, 10.018, -4.25], [-10.018, 6.011, -4.25], [-6.011, 2.004, -4.25], [-6.011, 6.011, -4.25], [2.004, 6.011, -4.25], [-2.004, 2.004, -4.25], [-2.004, 6.011, -4.25], [-10.018, 4.007, -2.834], [-10.018, 8.014, -2.834], [-6.011, 4.007, -2.834], [-6.011, 8.014, -2.834], [2.004, 8.014, -2.834], [-2.004, 4.007, -2.834], [-2.004, 8.014, -2.834], [-4.007, 8.014, -1.417], [-8.014, 4.007, -1.417], [0.0, 8.014, -1.417], [-4.007, 4.007, -1.417], [-8.014, 8.014, -1.417], [0.0, 0.0, -1.417], [0.0, 4.007, -1.417], [-4.007, 10.018, 0.0], [-8.014, 6.011, 0.0], [-4.007, 2.004, 0.0], [-4.007, 6.011, 0.0], [-8.014, 10.018, 0.0], [0.0, 2.004, 0.0], [0.0, 6.011, 0.0], [-2.004, 6.011, 1.417], [-2.004, 10.018, 1.417], [2.004, 6.011, 1.417], [-2.004, 2.004, 1.417], [-6.011, 6.011, 1.417], [-6.011, 10.018, 1.417], [-10.018, 6.011, 1.417], [-2.004, 8.014, 2.834], [-6.011, 4.007, 2.834], [2.004, 8.014, 2.834], [-2.004, 4.007, 2.834], [-6.011, 8.014, 2.834], [-10.018, 4.007, 2.834], [-10.018, 8.014, 2.834], [0.0, 4.007, 4.25], [0.0, 8.014, 4.25], [-8.014, 8.014, 4.25], [0.0, 0.0, 4.25], [-4.007, 4.007, 4.25], [-4.007, 8.014, 4.25], [-8.014, 4.007, 4.25], [0.043, 6.017, 5.656], [-4.13, 2.015, 5.635], [-8.009, 9.989, 5.652], [0.026, 2.011, 5.647], [-3.968, 6.031, 5.739], [-3.997, 10.009, 5.724], [-8.018, 6.0, 5.705], [-2.078, 2.036, 6.882], [2.045, 5.931, 7.083], [-6.032, 9.925, 7.056], [-6.013, 5.959, 7.1], [-10.03, 5.993, 7.102], [-1.891, 6.144, 7.117], [-2.03, 10.005, 7.197], [1.774, 8.042, 8.239], [-1.886, 3.998, 8.276], [-10.201, 3.939, 8.518], [-6.008, 7.943, 8.632], [-9.778, 8.026, 8.658], [-6.117, 3.986, 8.682], [-1.862, 8.108, 8.81], [-0.362, 0.667, 9.548], [-3.846, 4.586, 9.579], [-3.894, 7.053, 9.658], [-0.812, 2.997, 10.273], [-9.969, 5.88, 10.587], [0.495, 7.801, 10.728], [-6.294, 9.938, 10.737], [-6.413, 5.964, 10.921], [2.25, 4.922, 10.987], [-6.206, 2.241, 11.182], [-3.171, 2.7, 11.365], [3.227, 7.052, 11.592], [-0.11, 4.994, 11.651], [-8.542, 3.806, 11.898], [-4.607, 8.139, 12.188], [-2.887, 5.799, 12.251], [-8.531, 7.438, 12.587], [-0.539, 1.807, 12.621], [-1.062, 8.195, 13.103], [-5.404, 4.574, 13.264], [-3.594, 2.551, 14.258], [-9.476, 4.989, 14.342], [3.166, 6.852, 14.479], [-6.239, 7.076, 14.446], [-0.091, 4.717, 14.551], [-3.202, 9.019, 14.678], [-0.561, 1.797, 15.27], [-3.26, 5.81, 15.523], [0.108, 7.768, 15.545], [-6.546, 3.916, 15.623], [-9.191, 7.905, 15.547], [-5.999, 9.951, 15.637], [-7.247, 11.97, 17.027], [-1.162, 9.884, 17.099], [1.458, 5.869, 17.053], [-7.883, 5.894, 17.066], [-4.696, 7.805, 17.114], [-1.966, 3.752, 16.938], [1.809, 8.845, 17.84], [-4.224, 10.853, 17.937], [-1.601, 6.84, 17.878], [1.079, 2.867, 17.842], [-7.635, 8.91, 17.946], [-4.911, 4.838, 17.982], [-7.214, 11.905, 20.342], [-1.188, 9.875, 20.396], [1.413, 5.879, 20.27], [-7.97, 5.822, 20.248], [-4.698, 7.81, 20.356], [-1.946, 3.84, 20.22], [1.814, 8.948, 21.163], [-4.285, 10.78, 21.181], [-1.628, 6.852, 21.002], [1.065, 2.848, 21.127], [-7.614, 8.9, 21.168], [-4.965, 4.869, 21.302]]}, "structure_relaxed_in_r2scan": {"lattice_angstrom": [[4.007, 8.015, 0.0], [-12.022, 4.007, 0.0], [-4.582, 1.428, 38.868]], "species": ["Ag", "Ag", "Ag", "Ag", "Ag", "Ag", "Ca", "Ca", "Ca", "Ca", "Se", "Ca", "Ca", "Se", "Se", "Se", "Se", "Ca", "Ca", "Se", "Se", "Se", "Ca", "Ca", "Ca", "Se", "Ca", "Zn", "Zn", "Zn", "Zn", "Zn", "Zn", "Zn", "Se", "Se", "Se", "Se", "Se", "Se", "Se", "Zn", "Zn", "Zn", "Zn", "Zn", "Zn", "Zn", "Se", "Se", "Se", "Se", "Se", "Se", "Se", "Zn", "Zn", "Zn", "Zn", "Zn", "Zn", "Zn", "Se", "Se", "Se", "Se", "Se", "Se", "Se", "Zn", "Zn", "Zn", "Zn", "Zn", "Zn", "Zn", "Se", "Se", "Se", "Se", "Se", "Se", "Se", "Zn", "Zn", "Zn", "Zn", "Zn", "Zn", "Zn", "Se", "Se", "Se", "Se", "Se", "Se", "Se", "Zn", "Zn", "Zn", "Zn", "Zn", "Zn", "Zn", "Se", "Se", "Se", "Se", "Se", "Se", "Se", "Zn", "Zn", "Zn", "Zn", "Zn", "Zn", "Zn", "Se", "Se", "Se", "Se", "Se", "Se", "Se", "Zn", "Zn", "Zn", "Zn", "Ca", "Ca", "Ca", "Ca", "Zn", "Ca", "Se", "Se", "Se", "Se", "Se", "Ca", "Se", "Zn", "Se", "Se", "Ca", "Ca", "Ca", "Ca", "Ca", "Ca", "Ag", "Ag", "Ag", "Ag", "Ag", "Ag", "Ag", "Ag", "Ag", "Ag", "Ag", "Ag", "Ca", "Ca", "Ca", "Ca", "Ca", "Ca", "Ca", "Ca", "Ca", "Ca", "Ca", "Ca", "Ag", "Ag", "Ag", "Ag", "Ag", "Ag"], "cartesian_positions_angstrom": [[-7.75, 7.309, -16.257], [-4.378, 9.484, -16.204], [1.634, 7.237, -16.178], [-2.048, 5.267, -16.134], [-4.76, 3.517, -16.088], [-10.809, 5.601, -16.075], [-4.827, 6.531, -15.214], [-1.962, 2.121, -15.099], [-7.786, 4.4, -15.012], [-7.041, 10.583, -14.978], [-9.323, 8.886, -14.896], [-1.644, 8.676, -14.906], [0.038, 5.022, -13.839], [0.81, 8.014, -13.692], [-10.193, 5.074, -13.346], [-2.602, 6.337, -13.356], [-6.38, 5.776, -12.586], [-8.703, 7.633, -12.402], [-4.116, 3.876, -12.426], [-1.428, 2.759, -12.23], [-6.513, 9.693, -12.206], [-2.474, 9.932, -12.157], [3.16, 7.829, -11.858], [-4.451, 7.807, -11.542], [-8.554, 3.759, -11.346], [1.249, 5.418, -11.367], [-0.725, 7.494, -11.294], [-2.762, 2.275, -10.075], [-3.225, 5.657, -9.861], [-5.205, 2.16, -9.89], [-6.875, 6.036, -9.964], [-7.115, 9.89, -9.758], [-9.247, 6.161, -9.456], [2.585, 5.909, -9.419], [-5.955, 7.964, -8.651], [-10.034, 3.958, -8.619], [1.974, 8.197, -8.629], [-1.962, 8.056, -8.664], [-6.076, 4.077, -8.599], [-2.003, 4.015, -8.446], [1.963, 3.949, -8.13], [-0.053, 0.055, -7.179], [-0.014, 8.06, -7.163], [-3.935, 8.008, -7.181], [-8.029, 3.923, -7.12], [-4.012, 4.04, -7.086], [-7.914, 7.992, -6.98], [-0.13, 4.006, -6.917], [-0.011, 1.954, -5.622], [-0.006, 6.087, -5.659], [-7.991, 5.933, -5.657], [-7.991, 10.067, -5.692], [-4.03, 2.023, -5.679], [-4.01, 6.05, -5.684], [-4.012, 9.969, -5.694], [-6.011, 10.018, -4.25], [-10.018, 6.011, -4.25], [-6.011, 2.004, -4.25], [-6.011, 6.011, -4.25], [2.004, 6.011, -4.25], [-2.004, 2.004, -4.25], [-2.004, 6.011, -4.25], [-10.018, 4.007, -2.834], [-10.018, 8.014, -2.834], [-6.011, 4.007, -2.834], [-6.011, 8.014, -2.834], [2.004, 8.014, -2.834], [-2.004, 4.007, -2.834], [-2.004, 8.014, -2.834], [-4.007, 8.014, -1.417], [-8.014, 4.007, -1.417], [0.0, 8.014, -1.417], [-4.007, 4.007, -1.417], [-8.014, 8.014, -1.417], [0.0, 0.0, -1.417], [0.0, 4.007, -1.417], [-4.007, 10.018, 0.0], [-8.014, 6.011, 0.0], [-4.007, 2.004, 0.0], [-4.007, 6.011, 0.0], [-8.014, 10.018, 0.0], [0.0, 2.004, 0.0], [0.0, 6.011, 0.0], [-2.004, 6.011, 1.417], [-2.004, 10.018, 1.417], [2.004, 6.011, 1.417], [-2.004, 2.004, 1.417], [-6.011, 6.011, 1.417], [-6.011, 10.018, 1.417], [-10.018, 6.011, 1.417], [-2.004, 8.014, 2.834], [-6.011, 4.007, 2.834], [2.004, 8.014, 2.834], [-2.004, 4.007, 2.834], [-6.011, 8.014, 2.834], [-10.018, 4.007, 2.834], [-10.018, 8.014, 2.834], [0.0, 4.007, 4.25], [0.0, 8.014, 4.25], [-8.014, 8.014, 4.25], [0.0, 0.0, 4.25], [-4.007, 4.007, 4.25], [-4.007, 8.014, 4.25], [-8.014, 4.007, 4.25], [0.052, 6.017, 5.63], [-4.144, 2.017, 5.616], [-7.995, 9.993, 5.645], [0.032, 2.012, 5.636], [-3.98, 6.032, 5.715], [-4.004, 10.014, 5.708], [-8.024, 6.0, 5.695], [-2.085, 2.062, 6.876], [2.052, 5.927, 7.09], [-6.023, 9.952, 7.078], [-6.02, 5.965, 7.106], [-10.031, 6.012, 7.131], [-1.89, 6.158, 7.093], [-2.041, 10.006, 7.202], [1.767, 8.049, 8.197], [-1.891, 4.032, 8.246], [-10.207, 3.96, 8.517], [-5.969, 7.954, 8.601], [-9.762, 8.035, 8.632], [-6.091, 3.989, 8.658], [-1.877, 8.088, 8.755], [-0.382, 0.677, 9.53], [-3.834, 4.582, 9.6], [-3.892, 7.067, 9.694], [-0.832, 2.985, 10.251], [-10.005, 5.914, 10.644], [0.461, 7.822, 10.69], [-6.35, 9.893, 10.785], [-6.46, 5.962, 10.882], [2.255, 4.978, 10.973], [-6.271, 2.262, 11.254], [-3.14, 2.737, 11.364], [3.202, 7.137, 11.579], [-0.097, 4.978, 11.628], [-8.621, 3.82, 11.898], [-4.541, 8.143, 12.146], [-2.869, 5.795, 12.316], [-8.428, 7.527, 12.462], [-0.494, 1.797, 12.68], [-1.051, 8.212, 13.057], [-5.434, 4.562, 13.154], [-3.619, 2.584, 14.271], [-9.468, 4.929, 14.407], [3.153, 6.846, 14.505], [-6.224, 7.042, 14.402], [-0.119, 4.729, 14.586], [-3.136, 8.916, 14.769], [-0.559, 1.778, 15.316], [-3.25, 5.775, 15.546], [0.153, 7.773, 15.547], [-6.502, 3.871, 15.597], [-9.181, 7.889, 15.542], [-5.997, 9.925, 15.596], [-7.194, 11.956, 17.03], [-1.106, 9.87, 17.105], [1.437, 5.826, 17.076], [-7.794, 5.92, 17.042], [-4.776, 7.747, 17.1], [-1.961, 3.713, 16.936], [1.847, 8.791, 17.848], [-4.187, 10.852, 17.911], [-1.608, 6.829, 17.893], [1.131, 2.829, 17.857], [-7.647, 8.94, 17.952], [-4.887, 4.795, 17.984], [-7.152, 11.875, 20.38], [-1.142, 9.823, 20.445], [1.38, 5.871, 20.325], [-7.919, 5.799, 20.254], [-4.69, 7.816, 20.385], [-1.929, 3.831, 20.2], [1.886, 8.96, 21.198], [-4.224, 10.78, 21.208], [-1.659, 6.804, 21.02], [1.097, 2.816, 21.18], [-7.625, 8.87, 21.193], [-4.928, 4.863, 21.287]]}}, {"contact_face": "(021)", "contact_strains_percent": [6.5, 0.6], "area_angstrom2": 96.3, "formula": "Ag24Ca33Se54Zn48", "electron_barrier_eV": 0.1, "hole_barrier_eV": 2.19, "interface_energy_J_per_m2": -1.8, "rough_electron_barriers_at_the_semiconductors_upper_and_lower_faces_from_the_field_in_its_middle_eV": [0.44, -0.23], "k_mesh": [4, 2, 1], "largest_force_eV_per_angstrom": 0.116, "relaxation_settled": true, "thickest_mixed_layer_angstrom": 5.9, "contact_atoms": 57, "contact_atoms_over_3.6_angstrom_from_the_semiconductors": 24, "structure_from_the_learned_potential": {"lattice_angstrom": [[-8.015, 0.0, 0.0], [-4.007, -12.022, 0.0], [4.044, 3.73, 40.605]], "species": ["Ag", "Ag", "Ag", "Zn", "Ag", "Zn", "Ag", "Ag", "Ca", "Ca", "Ca", "Ca", "Ca", "Ca", "Se", "Se", "Se", "Se", "Se", "Se", "Zn", "Zn", "Zn", "Zn", "Ca", "Ca", "Se", "Se", "Se", "Se", "Se", "Se", "Zn", "Zn", "Zn", "Zn", "Zn", "Zn", "Se", "Se", "Se", "Se", "Se", "Se", "Zn", "Zn", "Zn", "Zn", "Zn", "Zn", "Se", "Se", "Se", "Se", "Se", "Se", "Zn", "Zn", "Zn", "Zn", "Zn", "Zn", "Se", "Se", "Se", "Se", "Se", "Se", "Zn", "Zn", "Zn", "Zn", "Zn", "Zn", "Se", "Se", "Se", "Se", "Se", "Se", "Zn", "Zn", "Zn", "Zn", "Zn", "Zn", "Se", "Se", "Se", "Se", "Se", "Se", "Zn", "Zn", "Zn", "Zn", "Zn", "Zn", "Se", "Se", "Se", "Se", "Se", "Se", "Ca", "Zn", "Zn", "Zn", "Zn", "Se", "Se", "Se", "Se", "Ca", "Ca", "Ca", "Zn", "Ca", "Ca", "Ca", "Ag", "Zn", "Ag", "Ag", "Se", "Se", "Ag", "Ag", "Ag", "Ca", "Ca", "Ca", "Ca", "Ca", "Ca", "Ag", "Ag", "Ag", "Ag", "Ag", "Ag", "Ca", "Ca", "Ca", "Ca", "Ca", "Ca", "Ag", "Ag", "Ag", "Ag", "Ag", "Ag", "Ca", "Ca", "Ca", "Ca", "Ca", "Ca"], "cartesian_positions_angstrom": [[-4.436, -11.056, -15.588], [-5.901, -6.687, -15.504], [-7.843, -2.103, -15.351], [-9.458, -7.576, -15.723], [-4.914, -1.667, -15.218], [-3.297, -5.871, -15.244], [-2.683, -3.318, -15.112], [-9.782, -10.101, -15.182], [-3.951, -8.41, -13.457], [-2.308, -0.489, -13.417], [-6.431, -0.279, -13.084], [-7.863, -8.265, -13.268], [-5.59, -4.335, -13.193], [-1.844, -4.169, -12.406], [-5.934, -9.994, -12.003], [-9.94, -9.766, -11.899], [-4.13, -1.993, -11.571], [-8.176, -1.912, -11.499], [-7.882, -6.019, -11.453], [-3.92, -6.129, -11.478], [-6.1, -2.003, -9.96], [-2.128, -1.906, -9.917], [-9.941, -6.144, -9.921], [-5.909, -6.046, -9.943], [-7.96, -10.028, -9.808], [-3.992, -9.983, -9.813], [-10.04, -11.981, -8.6], [-2.013, -4.013, -8.643], [-6.043, -11.948, -8.537], [-5.978, -8.062, -8.551], [-6.01, -4.009, -8.588], [-9.979, -8.1, -8.508], [-8.028, -4.004, -7.165], [-4.0, -4.001, -7.156], [-8.009, -0.048, -7.041], [-4.045, -0.044, -7.031], [-3.993, -7.966, -7.016], [-7.974, -7.966, -7.013], [-8.013, -5.961, -5.692], [-8.018, -2.044, -5.699], [-4.004, -5.963, -5.69], [-4.008, -2.042, -5.694], [-8.015, -10.021, -5.691], [-4.005, -10.024, -5.696], [-6.011, -10.018, -4.25], [-6.011, -6.011, -4.25], [-10.018, -10.018, -4.25], [-2.004, -6.011, -4.25], [-2.004, -2.004, -4.25], [-6.011, -2.004, -4.25], [-6.011, -8.014, -2.834], [-6.011, -4.007, -2.834], [-10.018, -8.014, -2.834], [-2.004, -4.007, -2.834], [-2.004, 0.0, -2.834], [-6.011, 0.0, -2.834], [0.0, 0.0, -1.417], [-4.007, -8.014, -1.417], [-4.007, 0.0, -1.417], [-8.014, -8.014, -1.417], [-8.014, -4.007, -1.417], [-4.007, -4.007, -1.417], [-4.007, -10.018, 0.0], [-4.007, -6.011, 0.0], [-8.014, -10.018, 0.0], [-8.014, -6.011, 0.0], [-8.014, -2.004, 0.0], [-4.007, -2.004, 0.0], [-6.011, -2.004, 1.417], [-10.018, -10.018, 1.417], [-2.004, -2.004, 1.417], [-6.011, -10.018, 1.417], [-6.011, -6.011, 1.417], [-2.004, -6.011, 1.417], [-6.011, 0.0, 2.834], [-10.018, -8.014, 2.834], [-2.004, 0.0, 2.834], [-6.011, -8.014, 2.834], [-6.011, -4.007, 2.834], [-2.004, -4.007, 2.834], [-4.007, -4.007, 4.25], [-4.007, 0.0, 4.25], [-8.014, -4.007, 4.25], [0.0, 0.0, 4.25], [-4.007, -8.014, 4.25], [-8.014, -8.014, 4.25], [-4.017, -2.002, 5.683], [-8.041, -10.028, 5.703], [-8.009, -2.004, 5.68], [-4.01, -10.002, 5.69], [-3.988, -6.013, 5.613], [-8.009, -6.014, 5.731], [-5.895, -5.986, 7.038], [-2.089, -5.986, 7.054], [-2.01, -1.964, 7.067], [-6.017, -10.062, 7.073], [-6.008, -1.96, 7.108], [-10.043, -10.077, 7.125], [-1.933, -3.97, 8.528], [-6.023, -4.0, 8.525], [-6.146, -8.018, 8.508], [-9.949, -8.0, 8.578], [-1.862, -0.014, 8.559], [-6.216, -0.022, 8.614], [-7.979, -5.924, 9.282], [-8.046, -11.529, 9.275], [-4.075, -8.243, 9.591], [-3.974, -4.069, 9.792], [-8.349, -3.317, 11.034], [-4.083, -6.092, 11.391], [-4.013, -9.983, 11.418], [-7.988, -10.267, 11.398], [-3.982, -2.235, 11.48], [-1.88, -0.21, 11.589], [-9.921, -8.12, 11.792], [-6.09, -0.158, 11.865], [-8.179, -5.629, 12.16], [-6.082, -8.177, 12.132], [-5.874, -4.08, 12.632], [-2.512, -4.256, 13.146], [-8.227, -2.233, 13.383], [-8.023, -6.888, 14.143], [-3.589, -7.798, 14.625], [-9.052, -9.142, 14.631], [-9.81, -11.692, 14.769], [-4.5, -3.664, 15.081], [-8.134, -4.511, 15.136], [-6.299, -8.573, 15.252], [-1.352, -0.644, 15.228], [-3.76, -10.232, 16.387], [-5.429, -5.937, 16.5], [-6.583, -1.999, 16.323], [-9.233, -7.037, 16.87], [-2.419, -3.067, 16.893], [-7.719, -11.173, 16.702], [-6.51, -8.599, 18.052], [-7.868, -4.454, 18.002], [-1.133, -0.552, 18.043], [-3.814, -7.783, 18.566], [-5.21, -3.682, 18.936], [-10.433, -11.921, 18.787], [-9.099, -9.293, 19.913], [-2.501, -5.153, 20.037], [-3.735, -1.195, 20.103], [-6.362, -6.27, 20.168], [-7.723, -2.314, 20.29], [-4.964, -10.358, 20.168], [-3.659, -7.724, 21.361], [-5.042, -3.698, 21.913], [-10.277, -11.82, 21.622], [-8.921, -7.034, 22.066], [-2.277, -2.942, 22.286], [-7.59, -10.916, 22.226], [-6.229, -8.399, 23.225], [-7.755, -4.557, 23.37], [-0.935, -0.33, 23.455], [-3.262, -5.665, 23.727], [-4.554, -1.235, 23.999], [-10.247, -9.407, 23.506]]}, "structure_relaxed_in_r2scan": {"lattice_angstrom": [[-8.015, 0.0, 0.0], [-4.007, -12.022, 0.0], [4.03, 3.728, 40.589]], "species": ["Ag", "Ag", "Ag", "Zn", "Ag", "Zn", "Ag", "Ag", "Ca", "Ca", "Ca", "Ca", "Ca", "Ca", "Se", "Se", "Se", "Se", "Se", "Se", "Zn", "Zn", "Zn", "Zn", "Ca", "Ca", "Se", "Se", "Se", "Se", "Se", "Se", "Zn", "Zn", "Zn", "Zn", "Zn", "Zn", "Se", "Se", "Se", "Se", "Se", "Se", "Zn", "Zn", "Zn", "Zn", "Zn", "Zn", "Se", "Se", "Se", "Se", "Se", "Se", "Zn", "Zn", "Zn", "Zn", "Zn", "Zn", "Se", "Se", "Se", "Se", "Se", "Se", "Zn", "Zn", "Zn", "Zn", "Zn", "Zn", "Se", "Se", "Se", "Se", "Se", "Se", "Zn", "Zn", "Zn", "Zn", "Zn", "Zn", "Se", "Se", "Se", "Se", "Se", "Se", "Zn", "Zn", "Zn", "Zn", "Zn", "Zn", "Se", "Se", "Se", "Se", "Se", "Se", "Ca", "Zn", "Zn", "Zn", "Zn", "Se", "Se", "Se", "Se", "Ca", "Ca", "Ca", "Zn", "Ca", "Ca", "Ca", "Ag", "Zn", "Ag", "Ag", "Se", "Se", "Ag", "Ag", "Ag", "Ca", "Ca", "Ca", "Ca", "Ca", "Ca", "Ag", "Ag", "Ag", "Ag", "Ag", "Ag", "Ca", "Ca", "Ca", "Ca", "Ca", "Ca", "Ag", "Ag", "Ag", "Ag", "Ag", "Ag", "Ca", "Ca", "Ca", "Ca", "Ca", "Ca"], "cartesian_positions_angstrom": [[-4.444, -11.06, -15.601], [-5.932, -6.73, -15.487], [-7.827, -2.168, -15.335], [-9.427, -7.549, -15.737], [-4.895, -1.694, -15.227], [-3.26, -5.885, -15.215], [-2.643, -3.313, -15.102], [-9.804, -10.089, -15.213], [-3.977, -8.441, -13.488], [-2.374, -0.436, -13.51], [-6.489, -0.274, -13.182], [-7.884, -8.244, -13.279], [-5.519, -4.302, -13.382], [-1.776, -4.179, -12.473], [-5.978, -9.994, -11.97], [-9.966, -9.8, -11.876], [-4.097, -1.978, -11.52], [-8.144, -1.907, -11.412], [-7.913, -6.064, -11.371], [-3.924, -6.127, -11.45], [-6.078, -2.009, -9.98], [-2.134, -1.909, -9.931], [-9.96, -6.157, -9.93], [-5.897, -6.044, -9.965], [-7.97, -10.036, -9.853], [-4.001, -10.001, -9.866], [-10.037, -11.999, -8.547], [-2.017, -4.019, -8.597], [-6.044, -11.962, -8.494], [-5.977, -8.05, -8.511], [-6.006, -4.013, -8.558], [-9.989, -8.092, -8.463], [-8.029, -4.004, -7.18], [-4.0, -4.003, -7.164], [-8.012, -0.053, -7.048], [-4.046, -0.048, -7.037], [-3.997, -7.968, -7.021], [-7.973, -7.965, -7.025], [-8.012, -5.966, -5.669], [-8.018, -2.042, -5.674], [-4.006, -5.968, -5.664], [-4.009, -2.039, -5.666], [-8.015, -10.022, -5.666], [-4.006, -10.027, -5.67], [-6.011, -10.018, -4.25], [-6.011, -6.011, -4.25], [-10.018, -10.018, -4.25], [-2.004, -6.011, -4.25], [-2.004, -2.004, -4.25], [-6.011, -2.004, -4.25], [-6.011, -8.014, -2.834], [-6.011, -4.007, -2.834], [-10.018, -8.014, -2.834], [-2.004, -4.007, -2.834], [-2.004, 0.0, -2.834], [-6.011, 0.0, -2.834], [0.0, 0.0, -1.417], [-4.007, -8.014, -1.417], [-4.007, 0.0, -1.417], [-8.014, -8.014, -1.417], [-8.014, -4.007, -1.417], [-4.007, -4.007, -1.417], [-4.007, -10.018, 0.0], [-4.007, -6.011, 0.0], [-8.014, -10.018, 0.0], [-8.014, -6.011, 0.0], [-8.014, -2.004, 0.0], [-4.007, -2.004, 0.0], [-6.011, -2.004, 1.417], [-10.018, -10.018, 1.417], [-2.004, -2.004, 1.417], [-6.011, -10.018, 1.417], [-6.011, -6.011, 1.417], [-2.004, -6.011, 1.417], [-6.011, 0.0, 2.834], [-10.018, -8.014, 2.834], [-2.004, 0.0, 2.834], [-6.011, -8.014, 2.834], [-6.011, -4.007, 2.834], [-2.004, -4.007, 2.834], [-4.007, -4.007, 4.25], [-4.007, 0.0, 4.25], [-8.014, -4.007, 4.25], [0.0, 0.0, 4.25], [-4.007, -8.014, 4.25], [-8.014, -8.014, 4.25], [-4.016, -2.002, 5.654], [-8.04, -10.026, 5.671], [-8.011, -2.001, 5.653], [-4.009, -10.006, 5.664], [-3.994, -6.016, 5.581], [-8.014, -6.015, 5.675], [-5.9, -5.994, 7.025], [-2.098, -5.997, 7.045], [-2.015, -1.977, 7.082], [-6.017, -10.05, 7.09], [-6.006, -1.961, 7.116], [-10.043, -10.054, 7.144], [-1.943, -4.005, 8.469], [-6.017, -4.011, 8.469], [-6.135, -8.0, 8.464], [-9.955, -7.986, 8.538], [-1.871, -0.016, 8.526], [-6.207, -0.016, 8.576], [-7.974, -5.907, 9.374], [-8.045, -11.518, 9.314], [-4.077, -8.183, 9.632], [-3.973, -4.076, 9.778], [-8.264, -3.242, 11.15], [-4.059, -6.09, 11.318], [-4.014, -9.978, 11.371], [-7.977, -10.262, 11.403], [-3.992, -2.238, 11.427], [-1.872, -0.216, 11.61], [-9.931, -8.126, 11.916], [-6.087, -0.159, 11.882], [-8.157, -5.652, 12.191], [-6.041, -8.169, 12.266], [-5.855, -4.094, 12.69], [-2.474, -4.212, 13.136], [-8.18, -2.173, 13.468], [-8.05, -6.882, 14.19], [-3.629, -7.791, 14.711], [-9.11, -9.144, 14.727], [-9.882, -11.722, 14.758], [-4.45, -3.693, 15.098], [-8.108, -4.47, 15.102], [-6.355, -8.594, 15.314], [-1.388, -0.561, 15.251], [-3.775, -10.208, 16.417], [-5.454, -5.952, 16.502], [-6.568, -2.013, 16.366], [-9.229, -7.034, 16.902], [-2.375, -3.049, 16.874], [-7.761, -11.193, 16.7], [-6.519, -8.621, 18.086], [-7.858, -4.472, 17.998], [-1.151, -0.547, 18.07], [-3.835, -7.776, 18.582], [-5.236, -3.672, 18.977], [-10.449, -11.942, 18.799], [-9.082, -9.313, 19.912], [-2.502, -5.155, 20.038], [-3.736, -1.19, 20.102], [-6.364, -6.275, 20.172], [-7.736, -2.32, 20.293], [-4.945, -10.357, 20.189], [-3.637, -7.72, 21.353], [-5.03, -3.707, 21.892], [-10.275, -11.834, 21.605], [-8.914, -7.066, 22.049], [-2.294, -2.967, 22.31], [-7.597, -10.916, 22.223], [-6.23, -8.421, 23.231], [-7.76, -4.581, 23.352], [-0.939, -0.347, 23.444], [-3.256, -5.702, 23.725], [-4.54, -1.216, 23.987], [-10.239, -9.425, 23.492]]}}], "notes_on_the_results": {"notes": ["in cells 1 and 2 the two interfaces together are rich in the semiconductor's anions, as the search could choose among a face's endings and add atoms; a real contact with fewer to draw on could have another barrier", "at electron barriers under 0.22 eV the Fermi level is inside r²SCAN's own conduction band, whose electrons may hold the barrier up", "in all of its cells the two crystals have mixed, so the interface isn't abrupt: the barrier there is that of the mixed layer found, and not of the contact's own crystal and face, and the interface energy includes the heat of that reaction, as far as this thin cell and short search let it go", "the search could add or remove atoms at the chemical potentials given, as if from a reservoir, and the interface energy includes what that gained; had the two crystals been their only source, with pure elements left over, the same cells would give −1.20 J/m², or less if those elements reacted in turn", "the calculated gap is 0.2 to 0.4 eV narrower than the measured one"]}, "run_times": ["structure search with the learned potential PET-MAD, 3 runs (153 to 181 atoms): 702 to 1,115 s each on 16 vCPUs (AMD EPYC).", "r²SCAN relaxation in our DFT code (181 atoms): 267 s on 60 vCPUs (AMD EPYC).", "r²SCAN single point in our DFT code (181 atoms): 554 s on 60 vCPUs (AMD EPYC).", "r²SCAN relaxation in our DFT code (159 atoms): 313 s on 16 vCPUs (Intel Xeon).", "r²SCAN single point in our DFT code (159 atoms): 106 s on 60 vCPUs (Intel Xeon)."]}